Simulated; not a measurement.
{"formula": "MnTiSe3", "space_group": "P2_1/m", "property": "band gap and magnetic moments under pressure", "method": {"name": "r²SCAN+rVV10, from cells of slightly less and more volume with the shape and atoms relaxed, at 0 K", "program": "dft", "known_error": "In our tests of r²SCAN on nine mostly stiff crystals without moments, the gap's dE/d ln V was on average 1.0 eV from the measured one and its dE/dP 7 meV per GPa, though a soft crystal's error per GPa can be many times that, and those tests say nothing of a magnet's slopes."}, "notes": ["Its molecules, chains or layers are only weakly bound to one another, so the modulus, and any slope per GPa, is rough.", "The remaining notes are on the crystal's structure and ground state.", "Without a U, the gap in r²SCAN+rVV10 of a compound with moments on an open d shell can be several times too narrow.", "r²SCAN+rVV10 can choose the wrong magnetic order, or give one to a crystal that really has none."], "structure": {"cell": {"a": 6.441, "b": 3.667, "c": 9.453, "beta": 102.85}, "sites": [["Mn", "2e", 0.1368, 0.25, 0.1823], ["Ti", "2e", 0.3275, 0.25, 0.8036], ["Se", "2e", 0.5278, 0.25, 0.3259], ["Se", "2e", 0.7385, 0.25, 0.0038], ["Se", "2e", 0.9754, 0.25, 0.661]], "relaxed_in": "r²SCAN+rVV10", "starting_structure": "a calculated one from the Alexandria database"}, "values": {"gap_slope_with_pressure_meV_per_GPa": -58.6, "gap_slope_with_log_volume_eV": 2.05, "least_direct_gap_slope_with_log_volume_eV": 2.05, "log_moment_slope_with_log_volume": 0.05, "hydrostatic_bulk_modulus_GPa": 35.0}, "ground_state": {"method": "r²SCAN+rVV10", "program": "dft", "energy_above_hull_meV_per_atom": 84, "band_gap_eV": 0.33, "magnetic_order": "antiferromagnetic"}, "notes_on_the_results": {"notes": ["With 1% less and more volume (steps of 0.01 in ln V), and the shape and atoms relaxed, in the same magnetic order, the pressure changes by +0.37 and −0.33 GPa, which is a bulk modulus of 35.0 GPa. Each 1% of volume changes a by 0.22%, b by 0.17% and c by 0.61%, and the angles too.", "The r²SCAN+rVV10 gap changes by −22 meV when squeezed and by +19 meV when stretched, so dE/d ln V is 2.05 eV and dE/dP is −58.6 meV per GPa.", "The gap stays direct, so the least direct gap has nearly the same slope.", "The integral of the spin density's size, which is 0.98 μB per atom, changes by −0.06% when squeezed and by +0.05% when stretched, so d ln m/d ln V is 0.05."]}, "run_times": {"this_property": ["r²SCAN+rVV10 relaxation in a fixed cell, 9 runs (20 atoms, 96 k-points, spin-polarised): from 33 s (1 step) to 1.8 min (6 steps) on 16 vCPUs (Intel Xeon), summing to 10 min.", "r²SCAN+rVV10 single point with band energies, 3 runs (20 atoms, 96 k-points, bands at 52 k-points, spin-polarised): 30 to 66 s each on 16 vCPUs (Intel Xeon), summing to 2.3 min.", "Together these used 3.4 vCPU-hours."]}}